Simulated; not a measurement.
{"formula": "BaMnSn2Se4", "space_group": "Cmcm", "property": "electric field gradients and quadrupole couplings", "method": {"name": "r²SCAN+rVV10", "program": "dft", "known_error": "In our tests on 74 crystals, none a known magnet or with a U, 83 quadrupole couplings lay typically 10% from the measured ones, but small ones can be far off, and in four salts with nearly degenerate d orbitals Fe's Mössbauer splittings were mostly 1.6 to 3 times too large."}, "notes": ["The gradients are for atoms at rest. Vzz is the tensor's principal value of largest size. A coupling is the size of eQVzz/h, for the isotope's tabulated quadrupole moment Q (Stone, IAEA, INDC(NDS)-0833, 2021). A site's number counts its element's sites in the structure's order.", "Spin–orbit coupling is left out, which can move the gradients at and beside Sn. In our tests it moved some heavy elements' by next to nothing, and Bi's in Bi₂Se₃ by over half.", "The gradients are those of the magnetic state, whose order, uneven filling of the orbitals or slight distortion can give a site a gradient or an asymmetry that the structure's symmetry forbids. Where it makes a site's atoms differ, the largest is given. An NQR line leaves out the hyperfine field of that order, which would split it.", "The remaining notes are on the crystal's structure and ground state.", "Without a U, the gap in r²SCAN+rVV10 of a compound with moments on an open d shell can be several times too narrow.", "r²SCAN+rVV10 can choose the wrong magnetic order, or give one to a crystal that really has none."], "caution": "Some of these results are doubtful; see the notes after them.", "values": {"sites": {"Ba": {"Vzz_1e21_V_per_m2": 2.98, "asymmetry": 0.91, "isotope": "137Ba", "quadrupole_coupling_size_MHz": 17.0, "highest_NQR_line_MHz": 9.59}, "Mn": {"Vzz_1e21_V_per_m2": 0.53, "asymmetry": 0.36, "Vzz_axis": "along c", "isotope": "55Mn", "quadrupole_coupling_size_MHz": 4.2, "highest_NQR_line_MHz": 1.23}, "Sn": {"Vzz_1e21_V_per_m2": 2.95, "asymmetry": 0.29}, "Se1": {"Vzz_1e21_V_per_m2": -17.6, "asymmetry": 0.24}, "Se2": {"Vzz_1e21_V_per_m2": -6.07, "asymmetry": 0.01}, "Se3": {"Vzz_1e21_V_per_m2": 7.06, "asymmetry": 0.56}}}, "structure": {"cell": {"a": 4.265, "b": 14.354, "c": 14.79}, "sites": [["Ba", "4c", 0, 0.1113, 0.25], ["Mn", "4c", 0, 0.841, 0.25], ["Sn", "8f", 0, 0.3702, 0.0488], ["Se", "4a", 0, 0, 0], ["Se", "4c", 0, 0.4362, 0.25], ["Se", "8f", 0, 0.2718, 0.6214]], "relaxed_in": "r²SCAN+rVV10", "starting_structure": "a calculated one from the Alexandria database"}, "ground_state": {"method": "r²SCAN+rVV10", "program": "dft", "energy_above_hull_meV_per_atom": 85, "magnetic_order": "antiferromagnetic"}, "notes_on_the_results": {"notes": ["By Löwdin's projections, Mn's d orbitals hold 5.41 electrons, and dxy + dx²−y² − (dxz + dyz)/2 − dz² is 0.00, with z along the axis of Vzz. These counts move charge from anions to cations, so they compare only between sites with like neighbours, and to about 0.03 electron. A positive imbalance makes Vzz more positive, but uneven p orbitals, which aren't counted, often outweigh it.", "Where the asymmetry is near 1, Vzz's sign and axis say little."]}, "run_times": {"this_property": ["r²SCAN+rVV10 single point with electric field gradients (32 atoms, 48 k-points, spin-polarised): 89 s on 16 vCPUs (AMD EPYC).", "r²SCAN+rVV10 single point (32 atoms, 48 k-points, spin-polarised): 2.1 min on 16 vCPUs (AMD EPYC).", "Together these used 57 vCPU-minutes."]}}